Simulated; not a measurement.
{"formula": "CaSc2O4", "space_group": "Pnma", "property": "refractive index and optical absorption", "method": {"name": "r²SCAN by independent particles, moved to HSE06's gap, without excitons, local fields, phonons or spin–orbit coupling", "program": "dft", "known_error": "In our tests on 54 crystals with direct gaps over 1.2 eV, it missed the refractive index measured below the gap by 3% on average, while Abbe numbers were about a quarter too high, and absorption near the edge was often only half the measured."}, "notes": ["The remaining notes are on the crystal's structure and ground state.", "The gap in r²SCAN is typically 20 to 30% too narrow, by our tests."], "values": {"refractive_index_at_long_wavelengths": 1.97, "electronic_permittivity": 3.89, "refractive_index_at_589_nm": 2.01, "refractive_index_at_589_nm_by_polarisation": {"along a": 1.98, "along b": 2.03, "along c": 2.01}, "birefringence_at_long_wavelengths": 0.049, "birefringence_at_589_nm": 0.053, "abbe_number": 41, "onset_of_direct_absorption_at_1_per_μm_eV": 5.78, "onset_above_band_gap_eV": 0.56, "onset_of_direct_absorption_at_10_per_μm_eV": 6.39, "direct_absorption_at_589_nm_per_μm": 0, "efficiency_of_an_ideal_solar_cell_0.5_μm_thick_by_direct_absorption_percent": 0.0}, "structure": {"cell": {"a": 9.44, "b": 3.137, "c": 11.095}, "sites": [["Ca", "4c", 0.2443, 0.25, 0.1527], ["Sc", "4c", 0.0701, 0.25, 0.3876], ["Sc", "4c", 0.0802, 0.25, 0.893], ["O", "4c", 0.08, 0.25, 0.5756], ["O", "4c", 0.2923, 0.25, 0.828], ["O", "4c", 0.3765, 0.25, 0.524], ["O", "4c", 0.478, 0.25, 0.284]], "relaxed_in": "r²SCAN", "starting_structure": "a measured one from the Crystallography Open Database"}, "ground_state": {"method": "r²SCAN", "program": "dft", "energy_above_hull_meV_per_atom": 0, "magnetic_order": "none"}, "notes_on_the_results": {"notes": ["Every transition is moved up by 1.19 eV, which makes the least direct gap 5.22 eV, as in HSE06. That is also its band gap.", "The transition across r²SCAN's least direct gap, at Γ, is forbidden or nearly so: its Kane energy 2|p|²/m is under 0.01 eV. The first transition at that point whose mean Kane energy is 1 eV or more lies 1.08 eV higher.", "Direct absorption that is under 1 per μm, but can still matter in a thick piece, begins at the least direct gap of 5.22 eV.", "Some polarisation reaches 1 per μm at 5.64 eV, and at 5.89 eV all of them do, a spread of 0.25 eV. By axis, it is first reached at 5.77 eV along a, 5.89 eV along b and 5.64 eV along c.", "Up to 12 eV, the mean ε₂, smoothed, has peaks of 5.7 at 7.2 eV and 8.6 at 9.8 eV.", "The onsets share the error of HSE06's gap. In our tests on crystals other than halides to which it gave 4 to 6 eV, HSE06 missed 14 measured band gaps by 0.4 eV on average, nearly always too narrow, and 28 edges of absorption by as much, either way."]}, "run_times": {"this_property": ["HSE06 single point (28 atoms, 24 k-points): 78 s on 16 vCPUs (Intel Xeon).", "r²SCAN single point with independent-particle optics, 2 runs (28 atoms, 60 k-points): 38 s (1 k-point for the optics, 106 empty bands) and 15 min (135 empty bands) on 4 vCPUs (AMD EPYC).", "Together these used 85 vCPU-minutes."]}}